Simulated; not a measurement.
{"formula": "InAlN2", "space_group": "Pmc2_1", "property": "dielectric response", "method": {"name": "r²SCAN perturbation theory, at 0 K", "program": "dft", "known_error": "In our tests against measurements, in r²SCAN, electronic permittivities of main-group and closed-shell compounds were typically 4% too high (65 crystals), and static ones under 20 were 4% off (85, mostly measured at room temperature)."}, "notes": ["The indices and the reflectance, at normal incidence, hold well below the gap and above the vibrations, and the polarisability is by Clausius and Mossotti's relation. A single permittivity is a mean over directions, and the single index and the reflectance follow from the mean electronic permittivity. The principal indices are listed lowest first, and the birefringence is their spread.", "Tensors have x along a and y in the plane of a and b, and a Born tensor is that of the atom at its site's listed position, with a row for each direction of the field. An element's sites are numbered in the structure's order.", "The listed frequencies are harmonic, at Γ and transverse, with each degenerate set given once. Stability away from Γ wasn't calculated.", "The static permittivity is for a cell that keeps its shape, so it leaves out any part from a piezoelectric strain.", "The remaining notes are on the crystal's structure and ground state.", "The gap in r²SCAN is typically 20 to 30% too narrow, by our tests."], "caution": "Some of these results are doubtful; see the notes after them.", "values": {"static_permittivity": 10.1, "electronic_permittivity": 5.5, "ionic_permittivity": 4.62, "refractive_index": 2.35, "principal_refractive_indices": [2.314, 2.351, 2.371], "birefringence": 0.058, "reflectance_below_the_gap": 0.162, "electronic_polarisability_Å3_per_formula_unit": 7.31, "static_permittivity_tensor": [[9.77, 0, 0], [0, 9.6, 0], [0, 0, 11.0]], "electronic_permittivity_tensor": [[5.35, 0, 0], [0, 5.52, 0], [0, 0, 5.62]], "born_charges_e": [{"site": "In", "mean": 2.82, "tensor": [[2.74, 0, 0], [0, 2.7, 0.14], [0, -0.24, 3.01]]}, {"site": "Al", "mean": 2.6, "tensor": [[2.58, 0, 0], [0, 2.63, 0.22], [0, -0.33, 2.58]]}, {"site": "N1", "mean": -2.66, "tensor": [[-2.69, 0, 0], [0, -2.59, 0.05], [0, 0.1, -2.69]]}, {"site": "N2", "mean": -2.76, "tensor": [[-2.63, 0, 0], [0, -2.75, 0.09], [0, 0.17, -2.9]]}], "infrared_active_frequencies_cm-1": [122, 155, 218, 261, 327, 393, 431, 519, 541, 550, 576, 582, 603, 634, 663, 716, 724], "permittivity_that_each_adds": [0.02, 0.0, 0.15, 0.46, 0.22, 0.0, 0.05, 0.7, 0.9, 0.16, 0.32, 0.67, 0.43, 0.05, 0.14, 0.23, 0.12], "other_optical_frequencies_cm-1": [99, 215, 523, 592], "highest_polar_longitudinal_frequency_cm-1": 804}, "structure": {"cell": {"a": 3.294, "b": 5.771, "c": 5.372}, "sites": [["In", "2a", 0, 0.176, 0], ["Al", "2b", 0.5, 0.3394, 0.4984], ["N", "2a", 0, 0.1893, 0.5937], ["N", "2b", 0.5, 0.3659, 0.1484]], "relaxed_in": "r²SCAN", "starting_structure": "an ordered model of a disordered alloy, made by putting other elements into a structure from the Materials Project or the Crystallography Open Database and relaxing it with the learned potential PET-OMat"}, "ground_state": {"method": "r²SCAN", "program": "dft", "energy_above_hull_meV_per_atom": 39, "magnetic_order": "none"}, "notes_on_the_results": {"notes": ["The k-mesh may be coarse for the vibrations. It wasn't refined further, since a small error in their forces would change the static permittivity by under 4%.", "Of the 4.62 that the ions add to the mean permittivity, 0.90 comes from the vibration at 541 cm⁻¹ (kinetic energy 88% N), 0.70 from that at 519 cm⁻¹ (84% N and 14% Al) and 0.67 from that at 582 cm⁻¹ (74% N and 25% Al). The lowest vibration that adds 0.1 or more is at 218 cm⁻¹ (50% Al, 27% In and 22% N), and adds 0.15. The polar vibrations' mean frequency, weighted by what each adds and taken over inverse squares, is 440 cm⁻¹. That leaves out those under 218 cm⁻¹, which together add only 0.02.", "The lowest optical vibration's kinetic energy is 93% In, and the highest one's 88% N and 11% Al.", "The remaining notes are on the crystal's structure and ground state.", "Another structure of this formula, one from the Materials Project in space group Pna2_1, lies 26 meV per atom below the crystal."]}, "run_times": {"this_property": ["r²SCAN DFPT Γ-point phonons, permittivity and Born charges with their ground state (8 atoms, 144 k-points, further k-points of its own for the field's response): 22 s on 16 vCPUs (AMD EPYC)."]}}